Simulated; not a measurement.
{"formula": "CsZn4(BO3)3", "space_group": "P2/c", "property": "lattice thermal conductivity", "of": {"temperature_K": 300}, "method": {"name": "the phonons' Boltzmann equation with three-phonon, four-phonon and isotope scattering, and wave-like tunnelling between branches, on forces from r²SCAN", "program": "The DFT code, phono3py 4.13 and FourPhonon 1.3, with our own scripts for the force constants", "known_error": "In our test of r²SCAN near 300 K on 44 crystals that are bonded in three dimensions, it lay typically 13% above single crystals' measured values and 50% above polycrystals', and one in ten was off by a factor of 2."}, "notes": ["The crystal is taken as perfectly ordered, and any mixing of its elements on one kind of site, as in a solid solution, would usually lower the conductivity, and greatly if their masses differ widely.", "The conductivity is a mean over directions, for the perfect lattice as it is at 0 K, whether or not that survives to this temperature.", "The force constants were fitted to the forces in 70 randomly displaced supercells, with Born charges found by perturbation theory with r²SCAN.", "The strongest bonds set the cubic forces' share, which says little of a loosely held atom.", "The carriers' medians are weighted by the heat that each mode carries, and that of the free path needn't be the product of the other two. These medians follow whichever modes still carry the heat, so more scattering can raise them.", "Branches are counted from the lowest at each wavevector.", "The phonons' mesh has 135 wavevectors, and a listed mode's share of the heat is that of all its equivalent wavevectors together. The modes nearest Γ also stand for the longer waves that the mesh misses, so their shares, and those of the lowest frequencies, depend on the mesh. The four-phonon rates are sampled at random, so the lifetime and share of a mode that is scattered mostly that way can be far off.", "Tunnelling between branches is in the conductivity, and is left out of the shares of the heat and of the medians.", "An element's sites are numbered in the order in which the structure lists them.", "Wavevectors q are in the reciprocal axes of the conventional cell.", "The remaining notes are on the crystal's structure and ground state.", "The gap in r²SCAN is typically 20 to 30% too narrow, by our tests."], "values": {"conductivity_W_per_m_K": 1.8, "conductivity_by_axis_W_per_m_K": {"a": 1.6, "b": 2.2, "c": 1.5}, "principal_conductivities_W_per_m_K": [1.3, 1.8, 2.2], "isotopically_pure_conductivity_W_per_m_K": 1.8, "conductivity_in_100_nm_grains_W_per_m_K": 1.4, "conductivity_by_axis_within_one_100_nm_grain_W_per_m_K": {"a": 1.2, "b": 1.8, "c": 1.1}, "frequency_below_which_heat_is_carried_in_100_nm_grains_cm-1": {"50%": 46, "90%": 123}, "percent_of_heat_by_the_lowest_three_branches_in_100_nm_grains": 54, "lattice_thermal_diffusivity_mm2_per_s": 0.82, "isochoric_heat_capacity_MJ_per_m3_K": 2.14, "heat_carriers": {"median_free_path_nm": 22, "median_speed_km_per_s": 1.9, "median_lifetime_ps": 9.0, "percent_of_heat_capacity_that_carries_half_the_heat": 0.56}, "frequency_below_which_heat_is_carried_cm-1": {"50%": 41, "90%": 108}, "percent_of_heat_by_frequency_cm-1": {"0 to 20": 4, "20 to 40": 44, "40 to 60": 22, "60 to 80": 9, "80 to 100": 8, "100 to 120": 4, "120 to 140": 2, "140 to 160": 1, "160 to 180": 1, "over 180": 4}, "percent_of_heat_by_branch": {"1": 30, "2": 23, "3": 11, "4": 4, "5": 2, "6": 2, "7 to 102": 28}, "modes_that_carry_the_most_heat": [{"branch": 2, "at": "q = (0, 1/9, 1/3)", "equivalent_wavevectors": 4, "frequency_cm-1": 33, "speed_km_per_s": 2.4, "lifetime_ps": 26, "percent_of_heat": 4.6}, {"branch": 1, "at": "q = (0, 1/9, 0)", "equivalent_wavevectors": 2, "frequency_cm-1": 16, "speed_km_per_s": 2.1, "lifetime_ps": 71, "percent_of_heat": 4.3}, {"branch": 3, "at": "q = (1/5, 0, 0)", "equivalent_wavevectors": 2, "frequency_cm-1": 45, "speed_km_per_s": 4.6, "lifetime_ps": 9.1, "percent_of_heat": 4.1}, {"branch": 1, "at": "q = (0, 1/9, 1/3)", "equivalent_wavevectors": 4, "frequency_cm-1": 24, "speed_km_per_s": 2.1, "lifetime_ps": 30, "percent_of_heat": 3.8}, {"branch": 1, "at": "q = (0, 0, 1/3)", "equivalent_wavevectors": 2, "frequency_cm-1": 21, "speed_km_per_s": 2.4, "lifetime_ps": 33, "percent_of_heat": 3.7}, {"branch": 2, "at": "q = (1/5, 1/9, 0)", "equivalent_wavevectors": 4, "frequency_cm-1": 35, "speed_km_per_s": 2.6, "lifetime_ps": 17, "percent_of_heat": 3.7}, {"branch": 1, "at": "q = (1/5, 0, 0)", "equivalent_wavevectors": 2, "frequency_cm-1": 22, "speed_km_per_s": 2.0, "lifetime_ps": 44, "percent_of_heat": 3.6}, {"branch": 2, "at": "q = (0, 0, 1/3)", "equivalent_wavevectors": 2, "frequency_cm-1": 26, "speed_km_per_s": 2.9, "lifetime_ps": 19, "percent_of_heat": 3.1}], "heat_capacity_weighted_anharmonic_linewidth_percent_of_frequency": 3.1, "cubic_forces_at_classical_thermal_displacements_percent_of_harmonic": 16, "four_phonon_percent_of_heat_carrying_phonons_scattering": 21, "tunnelling_percent_of_conductivity": 18}, "structure": {"cell": {"a": 6.859, "b": 5.015, "c": 12.951, "beta": 92.51}, "sites": [["Cs", "2e", 0, 0.24, 0.25], ["Zn", "4g", 0.212, 0.3333, 0.5609], ["Zn", "4g", 0.4867, 0.1468, 0.1263], ["B", "2f", 0.5, 0.6517, 0.25], ["B", "4g", 0.193, 0.1534, 0.958], ["O", "2f", 0.5, 0.3753, 0.25], ["O", "4g", 0.044, 0.2482, 0.8981], ["O", "4g", 0.271, 0.1017, 0.4426], ["O", "4g", 0.2769, 0.2981, 0.04], ["O", "4g", 0.4055, 0.2107, 0.6707]], "relaxed_in": "r²SCAN", "starting_structure": "a calculated one from the Materials Project"}, "ground_state": {"method": "r²SCAN", "program": "dft", "energy_above_hull_meV_per_atom": 2, "magnetic_order": "none"}, "notes_on_the_results": {"notes": ["The direction of the lowest principal value lies 39° from c.", "The conductivity would be 23% higher without four-phonon scattering, and unchanged in the relaxation-time approximation.", "Our own correction for the longest sound waves, which phono3py's mesh samples poorly, gives 16% of the conductivity.", "The grains' walls are taken to scatter every phonon. The conductivity in grains includes 0.32 W/(m K) of tunnelling, which was calculated again with the walls' scattering added to the modes' widths. The values by axis within one grain include tunnelling.", "Tunnelling isn't calculated again for the mean values without four-phonon scattering and with one isotope of each element, but is held at 0.32 W/(m K).", "By the fitted force constants, the lowest optical mode at Γ is 50 cm⁻¹, moving the atoms mostly along b, with 87% of its kinetic energy on Cs; and the lowest mode of the waves that double the cell, at q = (0, 0, 1/2), is 30 cm⁻¹, moving the atoms mostly along a, with 44% of its kinetic energy on Zn (23% on Zn1 and 21% on Zn2), 27% on Cs and 24% on O. Under 40 cm⁻¹ the fit can be off by tens of cm⁻¹, and can hide a weak instability. A mode can be low because its atoms are heavy, so these shares needn't show which atom is held most loosely.", "A separate calculation of its harmonic spectrum, by frozen waves, found no imaginary mode at its own wavevectors."]}, "run_times": {"this_property": ["Drawing of randomly displaced supercells: 4 s on 4 vCPUs (AMD EPYC).", "r²SCAN single point, 74 runs: from 6 s (102 atoms, 2 k-points) to 44 s (170 atoms, 2 k-points) on 16 vCPUs, summing to 18 min.", "r²SCAN DFPT permittivity and Born charges with their ground state (34 atoms, 24 k-points, further k-points of its own for the field's response): 34 s on 16 vCPUs (AMD EPYC).", "phono3py and FourPhonon, phonon Boltzmann transport with three-phonon scattering and randomly sampled four-phonon processes, after a fit of force constants to given forces (34 atoms, 135 three-phonon q-points): 15 min on 16 vCPUs (AMD EPYC).", "Together these used 9.0 vCPU-hours."]}}